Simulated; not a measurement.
{"what": "Modifying a surface, as before an etch: added HCl, on 4H-SiC(0001), with one H on each top Si atom", "coverage": "6 HCl molecules in the cell, which is 6.1 per nm², or 1/2 for each (1×1) cell of the unreconstructed face", "series": "The coverage changes, through 1, 2, 3, 4 and 6 in the cell.", "method": "Plane-wave PAW DFT in our DFT code, with a smooth cutoff centred on 570 eV, a Γ-centred 3×3 mesh, a dipole correction, and Gaussian smearing of 0.02 eV, extrapolated to zero. Slabs and gases were relaxed in r²SCAN+rVV10. RPBE, rev-vdW-DF2 and HSE06 are single points on the r²SCAN+rVV10 structures and lattice, and of those only rev-vdW-DF2 has dispersion. The cell keeps the untreated lattice, so a modified layer can be strained. Energies have no zero-point, thermal or spin–orbit terms, and none is a barrier. Each slab's energy had a search for lower electronic states, spin-polarised ones included (a lighter one in HSE06). Each gas is the lowest of a few shapes, in each functional's own lowest spin, which needn't be the measured ground state.", "starting_surface": "C₄₈H₂₄Si₄₈, over 98.3 Å². The slab was cut from the bulk crystal, with 4 bilayers and an H-capped back. The lowest bilayer and its H are held. It ends on a hexagonally stacked bilayer, which is one of this polytype's two sorts of terrace.", "search": "Basin hopping with short anneals, on the learned potentials PET-MAD-XS and PET-MAD-S (1.6), which have no spin, tried 17,699 structures, with the added atoms on the surface, in its bonds and beneath it. From the lowest, 400 more were tried on another learned potential. The lowest structures at a neighbouring coverage (after a further search) and with other added elements were also tried here, first on a learned potential. The structure shown was missed by this coverage's own search, and found by a further search from a neighbouring coverage's lowest. The surface's own atoms could move, but none was added or lost. A structure didn't count if a molecule had come off (but for a hydride that hydrogen bonds hold), if two like added atoms had bonded, if one lay among the held atoms, or if it stood over 6 Å above the starting top. DFT calculated 25 of them and relaxed 21, with PET-MAD-S choosing the optimiser's steps. The lowest in this cell needn't be the real surface's form, nor one that it can reach.", "known_errors": "This kind's check against measurements passed for structures, and missed for energies and levels. In r²SCAN+rVV10, 25 bond lengths of adatoms on metals, Si and Ge were off by a mean 1.3% (0.03 Å), and the commonest site was right in all 30 layers, though for I on Ni(100) the lowest structure was a rebuilt one, and not the measured overlayer. It overbound H, O, Cl and I on metals by a mean 12% of the bond to the free atom (0.41 eV in 14 cases, against a mark of 8%), and by 28% in the four with a halogen. On those 14, rev-vdW-DF2 erred by 12% and RPBE by 5%. They take the lowest calculated coverage, which can be below the measured one. In r²SCAN+rVV10, eight changes of a work function, ionisation energy or electron affinity were off by a mean 38% (0.51 eV, against a mark of 25%), and 11 of 12 measured signs were right. The largest error was 87% (2.6 eV), for O on diamond, where the search found a rebuilt layer that the real surface needn't have. No binding energy was checked on a semiconductor. Against nine measured enthalpies of reactions among main-group gases, the bare electronic energies were off by a mean 2% (0.16 eV) in r²SCAN+rVV10, 8% in RPBE, 5% in rev-vdW-DF2 and 2% in HSE06. Against four of tungsten's fluorides, which also lack spin–orbit coupling, r²SCAN+rVV10 overbound by a mean 7% (0.9 eV). Removal energies haven't been checked against measurements, and aren't etch rates. They can jump by several eV between coverages, with how well the hole heals. Of about 1,600 whose remaining atoms another calculation also reached, a fifth were over 10% lower with the rest in its lowest known form. RPBE's removal energies can be far below the others'. In one test each on Si, TiN and HfO₂, relaxing the slabs in RPBE at its own volume raised them by 1, 5 and 19% (up to 0.65 eV), which closed under a fifth of that difference. A second search, twice as hard and from another seed, ended over 0.05 eV a cell above or below the first in 3 of 78 plain overlayers, and in 33 of 76 rebuilt layers. Those 33 differed by a median 3% of the mean reaction energy (0.04 eV), and four by over 10%. On the same structures and one k-point, VASP differed from our DFT code by a mean 0.7% in both 173 reaction energies (0.01 eV) and 100 removal energies (0.03 eV). Lower structures can still have been missed. A rebuilt layer's shift of levels depends on the structure that its search ended in, which all the methods share. In 76 such layers a second search moved it by a mean 22% (0.24 eV) in r²SCAN+rVV10, and by up to 2 eV, with a change of sign. It moved 78 plain overlayers' shifts by a mean 4%, and seven of those by 0.05 to 0.5 eV.", "lowest_structure_in_r²SCAN+rVV10": "Back bonds broken in the cell: 7. Added atoms that lie beneath a neighbour: 1. Atoms other than H, N, O, S and halogens that lie over 1.2 Å from the starting places that they best match: 2 C (up to 4.5 Å; 2 lifted by over 1.5 Å, and at most 2.6) and 2 Si (up to 3.8 Å; 2 lifted by over 1.5 Å, and at most 3.3). Still whole: 0 of the 6 HCl. New bonds among the surface's own atoms: 1 C–Si.", "reaction_energies_eV (negative is downhill)": [{"reaction": "HCl(g) → HCl(surface, split or whole)", "mean_from_the_starting_surface": {"r²SCAN+rVV10": -0.66, "RPBE": -0.26, "rev-vdW-DF2": -0.58, "HSE06": -0.43}, "methods_on_its_sign": "they agree", "mean_from_4_to_6_in_the_cell": {"r²SCAN+rVV10": -0.6, "RPBE": -0.34, "rev-vdW-DF2": -0.55, "HSE06": -0.4}}], "taking_off_an_atom": {"about": "The energy to take one atom of the surface into the gas, alone or with ligands from within 5 Å. PET-MAD-S ranked up to 12 unlike atoms that have enough within that reach, mostly with only their own and the nearest others, and DFT relaxed what the easiest of those left behind. That had no further search, so each value is an upper bound on its reaction's energy in this cell. A lone atom was taken from a modified site. Bonds and moves are net changes, since a like atom can drop into the hole. Only these products were tried.", "from_this_surface": [{"leaves_as": "SiCl₃(g)", "its_unpaired_electrons_in_r²SCAN+rVV10": 1, "energy_eV": {"r²SCAN+rVV10": 3.53, "RPBE": 2.23, "rev-vdW-DF2": 3.47, "HSE06": 2.94}, "methods_on_the_sign": "they agree", "bonds_cut": {"C–Si": 1, "Si–H": 1, "Si–Cl": 1}, "net_bonds_gained_by_the_rest": {"C–H": 1}, "its_ligands": "It had 2 of its 3 ligands, and took 1 from other atoms.", "atoms_tried": 4, "largest_move_of_the_rest_Å": 2.07}, {"leaves_as": "SiCl₄(g)", "its_unpaired_electrons_in_r²SCAN+rVV10": 0, "energy_eV": {"r²SCAN+rVV10": 1.59, "RPBE": 0.18, "rev-vdW-DF2": 1.45, "HSE06": 0.83}, "methods_on_the_sign": "they agree", "bonds_cut": {"C–Si": 1, "Si–Cl": 1}, "net_bonds_gained_by_the_rest": {"C–Si": 1}, "its_ligands": "It had 3 of its 4 ligands, and took 1 from other atoms.", "atoms_tried": 1, "largest_move_of_the_rest_Å": 2.95}, {"leaves_as": "CCl₄(g)", "its_unpaired_electrons_in_r²SCAN+rVV10": 0, "energy_eV": {"r²SCAN+rVV10": 8.31, "RPBE": 6.52, "rev-vdW-DF2": 7.58, "HSE06": 7.44}, "methods_on_the_sign": "they agree", "bonds_cut": {"C–Si": 2, "C–H": 2, "Si–Cl": 4}, "net_bonds_gained_by_the_rest": {"Si–Si": 2, "Si–H": 2}, "its_ligands": "It had none of its 4 ligands, and took 4 from other atoms.", "atoms_tried": 1, "largest_move_of_the_rest_Å": 2.88}], "from_the_starting_surface": [{"leaves_as": "SiH(g)", "its_unpaired_electrons_in_r²SCAN+rVV10": 1, "energy_eV": {"r²SCAN+rVV10": 8.94, "RPBE": 7.86, "rev-vdW-DF2": 8.6, "HSE06": 8.72}, "methods_on_the_sign": "they agree", "bonds_cut": {"C–Si": 3, "Si–H": 2}, "net_bonds_gained_by_the_rest": {"C–H": 1}, "its_ligands": "It had 1 of its 1 ligand, but by the net change it left 1 of those behind, and took 1 from other atoms.", "atoms_tried": 1, "largest_move_of_the_rest_Å": 1.93}]}, "the_modified_layer": {"about": "All in r²SCAN+rVV10, as means over each group. For the surface's own atoms, two numbers are the values before and after the modification. Bonds are judged by distance. A back bond joins two of the starting surface's atoms, other than H and terminal groups, and counts as broken once it's 25% longer or another atom has gone into it. ICOHP (more negative for a stronger covalent bond, and not a bond energy) and the bond order ICOBI come from our DFT code's own, still provisional projection, and compare only between bonds of the same elements. Bader's charges are left out where their basins are in doubt. Löwdin's depend on the projection, and show only trends. The starting surface already has atoms like the added ones, so which count as added, here and in the structure, goes only by matching their places, and differs from the net change. That also counts any contact that has only slipped across our limit for a bond, with hardly a move.", "added_atoms": [{"atoms": "5 Cl, bonded to 1 Si", "height_over_those_Å": 1.22, "Bader_charge_e": -0.77, "Löwdin_charge_e": -0.23, "Cl–Si": {"length_Å": 2.049, "ICOHP_eV": -7.48, "ICOBI": 0.89}}, {"atoms": "1 Cl, bonded to 1 Si, with at least one of those over 0.6 Å above it", "height_over_those_Å": -0.62, "Bader_charge_e": -0.78, "Löwdin_charge_e": -0.22, "Cl–Si": {"length_Å": 2.038, "ICOHP_eV": -7.5, "ICOBI": 0.87}}, {"atoms": "3 H, bonded to 1 Si", "height_over_those_Å": 1.1, "Bader_charge_e": -0.71, "Löwdin_charge_e": -0.13, "H–Si": {"length_Å": 1.474, "ICOHP_eV": -6.45, "ICOBI": 0.86}}, {"atoms": "3 H, bonded to 1 C", "height_over_those_Å": 0.13, "Bader_charge_e": 0.04, "Löwdin_charge_e": 0.21, "H–C": {"length_Å": 1.096, "ICOHP_eV": -8.46, "ICOBI": 0.9}}], "net_change_in_the_count_of_H_atoms, by_their_bonds_to_atoms_other_than_H": {"H on C": 6}, "lowest_and_highest_added_atom_over_the_starting_top_Å": [-2.67, 3.31], "mean_distance_to_the_nearest_like_added_atom_Å": {"H": 2.31, "Cl": 3.26}, "the_surface's_atoms": [{"atoms": "1 C, bonded to 1 H of the added atoms", "rise_Å": -0.03, "Bader_charge_e": [-2.89, -2.2], "change_of_Löwdin_charge_e": 0.06, "back_bonds_an_atom": {"before": 4.0, "kept": 3.0, "broken": 1.0}, "kept_back_bonds": {"to": "Si", "length_Å": [1.884, 1.869], "ICOHP_eV": [-7.08, -7.28], "ICOBI": [0.839, 0.842]}}, {"atoms": "2 lifted C, bonded to 1 H of the added atoms", "rise_Å": 2.08, "Bader_charge_e": [-2.89, -1.83], "change_of_Löwdin_charge_e": 0.11, "back_bonds_an_atom": {"before": 4.0, "kept": 2.0, "broken": 2.0, "new": {"Si": 0.5}}, "kept_back_bonds": {"to": "Si", "length_Å": [1.879, 1.885], "ICOHP_eV": [-7.02, -7.02], "ICOBI": [0.842, 0.847]}}, {"atoms": "1 Si, bonded to 1 Cl of the added atoms", "rise_Å": -0.03, "Bader_charge_e": [2.87, 2.95], "change_of_Löwdin_charge_e": 0.19, "back_bonds_an_atom": {"before": 3.0, "kept": 3.0}, "kept_back_bonds": {"to": "C", "length_Å": [1.879, 1.85], "ICOHP_eV": [-7.02, -7.28], "ICOBI": [0.842, 0.833]}}, {"atoms": "1 lifted Si, bonded to 2 Cl of the added atoms", "rise_Å": 2.8, "Bader_charge_e": [2.87, 2.92], "change_of_Löwdin_charge_e": 0.07, "back_bonds_an_atom": {"before": 3.0, "kept": 1.0, "broken": 2.0}, "kept_back_bonds": {"to": "C", "length_Å": [1.879, 1.87], "ICOHP_eV": [-7.02, -6.78], "ICOBI": [0.842, 0.837]}}, {"atoms": "1 lifted Si, bonded to 3 Cl of the added atoms", "rise_Å": 3.29, "Bader_charge_e": [2.87, 2.99], "change_of_Löwdin_charge_e": 0.2, "back_bonds_an_atom": {"before": 3.0, "kept": 1.0, "broken": 2.0}, "kept_back_bonds": {"to": "C", "length_Å": [1.879, 1.843], "ICOHP_eV": [-7.02, -7.3], "ICOBI": [0.842, 0.858]}}, {"atoms": "3 Si, bonded to 1 H of the added atoms", "rise_Å": 0.05, "Bader_charge_e": [2.88, 2.85], "change_of_Löwdin_charge_e": -0.15, "back_bonds_an_atom": {"before": 3.7, "kept": 2.7, "broken": 1.0}, "kept_back_bonds": {"to": "C", "length_Å": [1.884, 1.874], "ICOHP_eV": [-7.1, -7.1], "ICOBI": [0.829, 0.854]}}], "broken_back_bonds_in_the_cell": 7}, "levels_eV": {"about": "The edges are the highest filled and lowest empty levels on the mesh, from the vacuum over the top face. The whole slab's are often states of its untreated back, so the upper half's take only levels with a third or more of their weight above about the starting slab's middle, and can jump by 1 eV or more as a level crosses that share. They are a thin slab's, which may be surface states, and aren't the bulk's ionisation energy or electron affinity.", "edges": {"r²SCAN+rVV10": {"before": {"whole_slab": [-6.13, -3.29], "upper_half": [-6.39, -3.29]}, "after": {"whole_slab": [-6.66, -3.83], "upper_half": [-7.03, -3.83]}}, "HSE06": {"before": {"whole_slab": [-6.5, -3.08], "upper_half": [-6.76, -3.08]}, "after": {"whole_slab": [-7.08, -3.67], "upper_half": [-7.43, -3.67]}}}, "rise_of_the_vacuum_level_over_the_held_atoms'_potential": {"r²SCAN+rVV10": 0.51, "RPBE": 0.5, "rev-vdW-DF2": 0.48, "HSE06": 0.57}}, "other_structures": {"others_that_r²SCAN+rVV10_relaxed_to_within_0.01_to_0.2_eV_a_cell": 4, "some_with_other_sites_or_bonds (which needn't be the next lowest)": [{"r²SCAN+rVV10_energy_above_this_one_eV_a_cell": 0.03, "added_atoms": "6 Cl bonded to 1 Si; 4 H bonded to 1 C; 2 H bonded to 1 Si. Broken bonds of the surface's own: 6."}, {"r²SCAN+rVV10_energy_above_this_one_eV_a_cell": 0.17, "added_atoms": "6 Cl bonded to 1 Si; 4 H bonded to 1 Si; 2 H bonded to 1 C. Broken bonds of the surface's own: 6."}, {"r²SCAN+rVV10_energy_above_this_one_eV_a_cell": 1.41, "added_atoms": "6 Cl bonded to 1 Si; 5 H bonded to 1 C; 1 H bonded to 1 Si. Broken bonds of the surface's own: 10. New ones: 4."}]}, "structure": {"about": "Relaxed in r²SCAN+rVV10, in Cartesian Å, and without its 60 deepest atoms.", "cell": [[10.652, 0.0, 0.0], [-5.326, 9.225, 0.0], [0.0, 0.0, 30.0]], "added": ["Cl 8.96 2.49 16.07", "Cl 5.76 2.35 15.38", "Cl 3.72 6.15 15.04", "Cl 0.72 4.76 14.78", "Cl 7.68 4.64 13.94", "H 7.35 0.62 13.55", "Cl -2.59 7.76 13.31", "H -0.63 4.04 11.98", "H 1.00 6.04 11.92", "H -0.47 6.80 11.01", "H -0.88 4.71 10.17", "H 1.71 6.16 10.09"], "others": ["Si 7.60 2.70 14.56", "H 1.28 7.53 14.44", "Si 1.92 6.25 14.07", "H 9.01 1.12 13.54", "C 8.00 1.45 13.26", "H 0.48 2.22 12.94", "H 3.19 3.80 12.92", "H 3.22 8.31 12.86", "H 0.00 9.20 12.77", "H 2.74 1.48 12.77", "H 5.32 6.15 12.77", "H 5.37 3.03 12.75", "H 5.38 9.10 12.75", "C 2.05 6.10 12.21", "Si 2.83 4.45 11.63", "Si 0.14 2.82 11.62", "Si 2.81 7.74 11.56", "Si 7.99 1.48 11.36", "Si 2.70 1.54 11.29", "Si 0.02 9.20 11.29", "Si 5.35 6.13 11.29", "Si 5.36 3.05 11.27", "Si 5.34 9.17 11.27", "Si -2.66 7.74 11.24", "H 7.67 3.78 11.08", "H -2.96 5.42 11.06", "C 1.78 3.12 10.74", "C 9.77 1.51 10.72", "C 1.80 9.13 10.71", "C 4.46 4.60 10.68", "C 4.46 1.52 10.65", "C -3.55 6.24 10.65", "C 7.10 2.95 10.65", "C 1.78 0.03 10.65", "C 4.44 7.64 10.64", "C -0.91 7.72 10.63", "Si 1.77 3.10 8.83", "Si -0.89 1.54 8.81", "Si 1.79 9.19 8.80", "Si 4.43 4.61 8.79", "Si 7.11 3.06 8.77", "Si 4.45 1.53 8.77", "Si 4.43 7.67 8.77", "Si -3.55 6.16 8.76", "Si 1.78 0.01 8.76", "Si -0.89 7.69 8.74", "Si -0.89 4.63 8.69", "Si 1.77 6.15 8.63", "C 0.00 3.07 8.15", "C 2.66 1.56 8.15", "C 8.00 1.52 8.15", "C 10.65 0.00 8.15", "C 5.33 3.07 8.14", "C 0.01 9.22 8.13", "C 7.98 4.61 8.13", "C 5.33 6.14 8.13", "C 2.67 4.60 8.12", "C -2.67 7.69 8.11", "C 2.67 7.69 8.10", "C -0.02 6.16 8.08"]}, "run_times": ["r²SCAN+rVV10 relaxation of the starting surface in our DFT code, with other functionals' single points (120 atoms): 1,669 s on 16 vCPUs (Intel Xeon).", "r²SCAN+rVV10 relaxations of a gas in our DFT code, with other functionals' single points, 5 runs (2 to 5 atoms): 71 to 682 s each on 8 vCPUs (AMD EPYC).", "relaxations with the treatment undone, on the learned potential PET-MAD-S (1.6): 22 s on 16 vCPUs (Intel Xeon Platinum 8488C).", "r²SCAN+rVV10 relaxations of the surfaces that products leave behind, in our DFT code, with other functionals' single points, 4 runs (118 to 128 atoms): 731 to 3,998 s each on 16 vCPUs (AMD EPYC, AMD EPYC 9755, Intel Xeon).", "HSE06 single points in our DFT code, from r²SCAN+rVV10's states (120 atoms): 1,717 s on 32 vCPUs (Intel Xeon).", "HSE06 single points in our DFT code, from r²SCAN+rVV10's states, 3 runs (118 to 132 atoms): 40 to 121 s each on one H100.", "basin hopping on the learned potentials PET-MAD-XS and PET-MAD-S (1.6), 4 runs (132 atoms): 3,091 to 5,208 s each on 16 vCPUs (AMD EPYC).", "random changes to structures, with no calculation, 2 runs: 9 to 11 s each on 4 vCPUs (AMD EPYC, Intel Xeon).", "relaxations with a learned potential, and not DFT, 6 runs (132 atoms): 1 to 40 s each on one shared H100.", "r²SCAN+rVV10 relaxations of a coverage's candidates in our DFT code, with other functionals' single points, 3 runs (132 atoms): 1,049 to 2,231 s each on 16 vCPUs (AMD EPYC, Intel Xeon, Intel Xeon Platinum 8488C)."]}